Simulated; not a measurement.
{"material": "amorphous SiO₂/largely crystalline HfO₂ with an oxide layer of 50% In and 50% La, at 10.9×10¹⁴ cations/cm²", "family": "thinner and thicker dipole layers between amorphous silica and largely crystalline hafnia", "design": {"dopant": "In", "codopant": "La", "share": 50, "cations": 12}, "added_cations_1e14_per_cm2": {"In": 5.44, "La": 5.44}, "method": "Learned potentials made this structure. NEP89 quenched the two films, and PET-MAD relaxed them, and then, with every mass set to 25 u, melted the middle of the stack at 5000 K, held it at 3200 K for 4.5 ps, cooled it to 1400 K in 9 ps and then to 100 K, and relaxed it. r²SCAN at 500 eV (PAW, Γ point, dipole correction) then relaxed it for up to 12 steps, towards 0.12 eV/Å. Atoms tagged 0 stayed where the potentials put them, and those tagged 2 moved as one body. The undoped stacks' and crystalline oxides' values were calculated beforehand in the DFT code, with the same PAW files. A threshold shift is the vacuum step of a blank, which is the same stack with a layer of HfO₂, less this stack's. The blank's layer has as many cations as this one. What HSE06 adds to the blank is taken from a blank with eight. No cell was tested for whether bonds still join the silica to the hafnia.", "check_against_measurements": "At this dose the method failed its check. With La, Al and Y, mean shifts from the blank were 0.37 V off, where predicting no shift gives 0.29, though the three came out in the measured order. From the stack with no layer, which wasn't the check's zero, they were 0.20 V off. The measured values were interpolated or scaled from other doses, and the other elements and quantities are unchecked at this one. No measured shift was compared for In. Measured with La alone, in other stacks: −55 mV for each 10¹⁴/cm² (Suarez-Segovia et al., IEEE Electron Device Letters), and −0.35 V from a cap of unknown dose (Sato et al., VLSI Symposium 2008).", "limits": "There is no silicon channel, gate metal or fixed charge, and the layer was put at the interface by hand. The potentials have no explicit long-range electrostatics. PET-MAD's energies favour large dipoles more than r²SCAN's do, so it probably exaggerates differences between layers. The slab's free faces can set its gap. The melt's height is fixed by an assumed volume for each oxide, which the added thickness mostly repeats.", "note": "This is one small glass. Its step scatters from glass to glass by 0.6 to 1.2 V, depending on the layer, so only the mean of many is a prediction. A state's shares are as the DFT code divides it among the atoms, and another division would give other shares.", "zero_of_the_shifts": "The blank only adds HfO₂ to HfO₂, which should shift nothing, yet its vacuum step lies 0.41 ± 0.05 V from that of the stack with no layer, for an unknown cause. So the zero of these shifts is unsure by about that much, and those from the blank were mostly more negative than the measured ones.", "threshold_shift_of_all_cells_V": {"mean": -0.712, "standard_error": 0.066, "cells": 126, "mean_from_the_stack_with_no_layer": -0.309}, "r2SCAN": {"vacuum_step_hafnia_less_silica_eV": -0.49, "slab_gap_eV": 2.839, "highest_filled_state_shares": {"O": 0.96, "Si": 0.0, "Hf": 0.04, "In": 0.0, "La": 0.0}, "lowest_empty_state_shares": {"O": 0.58, "Si": 0.04, "Hf": 0.03, "In": 0.28, "La": 0.07}, "threshold_shift_V": -1.454, "largest_force_left_eV_per_angstrom": 0.091, "dopants": {"In": {"effective_coordination_number": 4.32, "oxygen_bond_angstrom": 2.104, "share_of_its_oxygens_on_Si": 0.43, "share_of_its_oxygens_on_Hf": 0.39}, "La": {"effective_coordination_number": 5.71, "oxygen_bond_angstrom": 2.471, "share_of_its_oxygens_on_Si": 0.2, "share_of_its_oxygens_on_Hf": 0.7}}, "Si_O_Si_bridges": 42, "oxygens_on_one_Si": 12, "O_O_bonds": 0}, "structure_from_the_learned_potentials": {"cell_angstrom": [10.5, 10.5, 31.0], "elements": "O O O O O Si Si O O O O O O O Si O O Si O O O Si Si Si Si O O Si O O O Si O Si O O O O O O O Si O O O Si O Si O O Si Si O O Si O Si O O Si Si O O O Si O Si O O Si O Si Hf Hf Hf Hf Hf O O O O Hf O O Hf O Hf Hf Hf O O O O Hf O Hf O O O O O O O O O O O O O O O Hf Hf O Hf O Hf O O O Hf O Hf O O O O Hf O Hf O Hf Hf Hf O O O O O O O O O Hf In La In O O O O O In O O O In O O La La O La In O La O O In La O O O O", "tags": "111011110011111000011110100010110000011011011000010000010010110001100001212121212122212122111222111222212211211212212212111122111111212212212211111111111111111111111111111111", "positions_angstrom": [[7.886, 9.894, 11.841], [2.062, 7.604, 10.719], [2.513, 4.729, 10.124], [6.349, 4.383, 5.944], [6.851, 8.951, 9.5], [1.519, 7.071, 12.192], [3.492, 5.034, 11.379], [4.915, 5.851, 11.26], [3.03, 7.819, 6.297], [0.044, 4.913, 8.675], [10.376, 0.248, 10.229], [3.912, 3.634, 12.05], [6.759, 0.792, 18.2], [2.755, 0.419, 14.933], [8.665, 9.836, 13.294], [4.617, 9.996, 6.465], [5.6, 1.878, 5.951], [1.66, 4.864, 8.731], [2.139, 3.711, 7.699], [0.053, 6.438, 12.022], [7.281, 7.411, 11.546], [5.06, 2.503, 11.992], [2.449, 8.771, 9.635], [7.954, 4.515, 6.209], [6.497, 6.052, 10.917], [3.749, 8.804, 8.645], [10.024, 2.492, 7.63], [2.183, 3.877, 6.078], [5.793, 2.605, 10.478], [4.959, 3.397, 8.024], [7.948, 0.291, 14.326], [9.942, 3.331, 16.033], [3.728, 3.622, 5.648], [8.817, 10.15, 6.345], [9.662, 0.844, 5.613], [1.021, 2.878, 5.483], [1.15, 9.013, 8.643], [6.328, 2.698, 12.94], [6.498, 6.326, 9.339], [2.187, 6.271, 8.136], [9.908, 4.917, 15.705], [2.949, 0.997, 11.047], [5.723, 0.973, 8.423], [9.332, 8.471, 10.063], [2.748, 9.975, 10.654], [6.803, 7.678, 8.495], [1.872, 5.429, 5.669], [10.202, 9.527, 9.127], [5.679, 7.827, 7.326], [10.274, 10.158, 12.899], [5.149, 3.364, 6.396], [10.038, 2.383, 6.002], [9.385, 9.998, 7.846], [8.171, 4.303, 7.824], [5.798, 0.552, 6.841], [3.466, 1.825, 9.712], [9.48, 3.697, 8.572], [8.848, 3.365, 5.462], [9.47, 1.931, 12.309], [4.233, 8.568, 7.131], [7.874, 8.733, 10.736], [9.109, 3.067, 9.948], [7.244, 10.468, 6.461], [8.555, 5.945, 5.692], [9.135, 7.288, 6.411], [2.632, 5.845, 12.495], [4.94, 2.2, 9.112], [8.223, 7.359, 7.77], [0.26, 7.228, 6.589], [1.817, 6.752, 6.624], [8.934, 8.699, 5.61], [0.022, 0.889, 11.732], [0.997, 1.362, 25.101], [5.214, 4.939, 21.484], [3.592, 3.112, 24.017], [4.703, 8.186, 21.362], [8.84, 6.612, 23.993], [4.381, 10.121, 17.632], [2.475, 4.861, 23.721], [6.191, 6.783, 21.171], [7.72, 4.863, 23.709], [7.717, 0.697, 16.293], [4.962, 3.116, 25.49], [7.404, 10.106, 25.526], [6.256, 1.36, 25.113], [2.875, 8.231, 16.21], [3.592, 6.614, 24.014], [6.087, 9.25, 18.448], [8.838, 10.112, 23.992], [2.149, 3.11, 25.538], [5.688, 3.592, 17.596], [5.027, 8.262, 14.393], [4.033, 10.149, 21.93], [6.257, 4.862, 25.11], [10.207, 3.112, 25.468], [1.001, 4.859, 25.103], [9.527, 10.414, 16.716], [10.365, 4.854, 20.059], [5.147, 7.483, 18.487], [5.002, 1.368, 23.531], [5.002, 8.362, 23.53], [7.406, 6.612, 25.524], [2.147, 6.612, 25.53], [6.72, 3.715, 21.084], [7.721, 8.361, 23.706], [10.249, 1.365, 23.512], [9.142, 2.95, 21.794], [3.818, 3.427, 21.876], [10.25, 8.366, 23.513], [2.884, 2.204, 17.414], [10.053, 8.254, 20.129], [6.258, 8.359, 25.108], [8.262, 8.333, 20.953], [7.405, 3.113, 25.526], [1.001, 8.363, 25.101], [3.639, 6.489, 21.876], [3.59, 10.115, 24.013], [4.961, 10.115, 25.485], [9.789, 0.835, 19.396], [2.146, 10.113, 25.534], [2.479, 8.15, 18.181], [6.764, 9.239, 16.431], [10.238, 1.189, 21.352], [3.282, 8.733, 19.993], [10.208, 6.613, 25.468], [4.961, 6.614, 25.49], [8.424, 2.636, 15.945], [9.946, 9.484, 18.554], [4.379, 1.348, 19.803], [5.858, 5.54, 18.344], [0.482, 8.159, 17.35], [8.571, 4.746, 20.904], [8.838, 3.113, 23.993], [2.687, 0.191, 20.468], [2.474, 1.364, 23.718], [10.249, 4.86, 23.515], [8.72, 6.528, 21.827], [2.476, 8.366, 23.72], [5.0, 4.867, 23.53], [1.186, 10.393, 21.642], [10.205, 10.118, 25.467], [7.72, 1.361, 23.715], [1.502, 2.13, 20.334], [4.857, 1.747, 17.867], [2.618, 2.481, 15.324], [3.553, 6.51, 14.84], [8.826, 6.33, 12.982], [7.378, 5.817, 14.248], [10.392, 3.375, 17.633], [6.256, 9.386, 20.562], [0.551, 2.371, 15.307], [4.419, 4.964, 19.635], [6.832, 7.579, 15.183], [4.209, 1.128, 12.098], [5.752, 5.995, 16.324], [5.608, 1.378, 15.848], [7.917, 2.928, 11.517], [1.729, 7.913, 13.554], [3.821, 4.089, 14.954], [6.243, 3.817, 15.267], [6.046, 1.302, 21.386], [1.582, 10.145, 18.644], [0.944, 9.507, 15.194], [4.518, 9.947, 15.521], [8.03, 8.66, 18.838], [2.124, 4.666, 20.621], [8.687, 8.318, 13.94], [7.517, 4.982, 11.551], [0.991, 1.803, 18.317], [10.164, 5.862, 17.977], [1.568, 1.466, 11.764], [7.784, 5.409, 19.046], [8.713, 10.188, 21.797], [1.956, 6.301, 18.637]]}, "structure_after_r2SCAN": {"cell_angstrom": [10.5, 10.5, 31.0], "elements": "O O O O O Si Si O O O O O O O Si O O Si O O O Si Si Si Si O O Si O O O Si O Si O O O O O O O Si O O O Si O Si O O Si Si O O Si O Si O O Si Si O O O Si O Si O O Si O Si Hf Hf Hf Hf Hf O O O O Hf O O Hf O Hf Hf Hf O O O O Hf O Hf O O O O O O O O O O O O O O O Hf Hf O Hf O Hf O O O Hf O Hf O O O O Hf O Hf O Hf Hf Hf O O O O O O O O O Hf In La In O O O O O In O O O In O O La La O La In O La O O In La O O O O", "tags": "111011110011111000011110100010110000011011011000010000010010110001100001212121212122212122111222111222212211211212212212111122111111212212212211111111111111111111111111111111", "positions_angstrom": [[7.926, 9.954, 11.784], [2.102, 7.612, 10.687], [2.53, 4.744, 10.121], [6.349, 4.383, 5.944], [6.882, 8.976, 9.464], [1.554, 7.13, 12.165], [3.507, 5.058, 11.388], [4.949, 5.846, 11.305], [3.03, 7.819, 6.297], [0.044, 4.913, 8.675], [10.4, 0.3, 10.16], [3.883, 3.631, 12.049], [6.909, 1.265, 17.974], [2.825, 0.838, 14.763], [8.744, 9.96, 13.206], [4.617, 9.996, 6.465], [5.6, 1.878, 5.951], [1.66, 4.864, 8.731], [2.139, 3.711, 7.699], [0.075, 6.542, 12.039], [7.257, 7.484, 11.559], [5.07, 2.536, 11.967], [2.452, 8.793, 9.628], [7.954, 4.515, 6.209], [6.55, 6.1, 10.975], [3.749, 8.804, 8.645], [10.024, 2.492, 7.63], [2.183, 3.877, 6.078], [5.79, 2.642, 10.458], [4.959, 3.397, 8.024], [8.05, 0.498, 14.173], [10.038, 3.828, 15.643], [3.728, 3.622, 5.648], [8.817, 10.15, 6.345], [9.662, 0.844, 5.613], [1.021, 2.878, 5.483], [1.15, 9.013, 8.643], [6.324, 2.765, 12.919], [6.5, 6.353, 9.376], [2.187, 6.271, 8.136], [9.846, 5.393, 15.159], [2.978, 1.021, 11.012], [5.723, 0.973, 8.423], [9.349, 8.485, 10.068], [2.74, 9.996, 10.649], [6.803, 7.678, 8.495], [1.872, 5.429, 5.669], [10.202, 9.527, 9.127], [5.679, 7.827, 7.326], [10.344, 10.251, 12.79], [5.149, 3.364, 6.396], [10.038, 2.383, 6.002], [9.385, 9.998, 7.846], [8.171, 4.303, 7.824], [5.798, 0.552, 6.841], [3.473, 1.825, 9.666], [9.48, 3.697, 8.572], [8.848, 3.365, 5.462], [9.535, 2.022, 12.251], [4.233, 8.568, 7.131], [7.879, 8.744, 10.729], [9.083, 3.029, 9.916], [7.244, 10.468, 6.461], [8.555, 5.945, 5.692], [9.135, 7.288, 6.411], [2.648, 5.9, 12.481], [4.953, 2.207, 9.108], [8.223, 7.359, 7.77], [0.26, 7.228, 6.589], [1.817, 6.752, 6.624], [8.934, 8.699, 5.61], [0.062, 0.985, 11.635], [1.233, 1.905, 24.9], [5.414, 5.464, 21.295], [3.827, 3.655, 23.815], [4.925, 8.715, 21.17], [9.076, 7.155, 23.792], [4.53, 10.541, 17.448], [2.711, 5.404, 23.519], [6.4, 7.277, 21.016], [7.956, 5.406, 23.507], [7.874, 1.109, 16.081], [5.198, 3.659, 25.288], [7.64, 10.649, 25.325], [6.492, 1.903, 24.911], [3.03, 8.668, 16.046], [3.828, 7.157, 23.812], [6.292, 9.727, 18.279], [9.074, 10.655, 23.791], [2.384, 3.653, 25.336], [5.847, 4.023, 17.414], [5.162, 8.723, 14.218], [4.236, 10.695, 21.719], [6.493, 5.405, 24.908], [10.442, 3.655, 25.267], [1.237, 5.402, 24.902], [9.713, 10.921, 16.506], [10.52, 5.329, 19.826], [5.397, 7.955, 18.394], [5.237, 1.911, 23.329], [5.238, 8.905, 23.328], [7.641, 7.155, 25.322], [2.383, 7.155, 25.328], [6.909, 4.231, 20.858], [7.957, 8.904, 23.504], [10.485, 1.908, 23.31], [9.347, 3.501, 21.6], [4.029, 3.943, 21.685], [10.485, 8.909, 23.312], [2.994, 2.661, 17.172], [10.292, 8.796, 19.936], [6.494, 8.902, 24.906], [8.512, 8.88, 20.778], [7.641, 3.656, 25.324], [1.236, 8.906, 24.899], [3.846, 7.02, 21.671], [3.826, 10.658, 23.811], [5.197, 10.658, 25.283], [9.98, 1.43, 19.163], [2.382, 10.656, 25.332], [2.648, 8.691, 18.022], [6.972, 9.64, 16.306], [10.44, 1.751, 21.16], [3.495, 9.259, 19.806], [10.444, 7.156, 25.266], [5.197, 7.157, 25.288], [8.564, 3.056, 15.654], [10.143, 10.048, 18.368], [4.554, 1.861, 19.581], [6.019, 5.991, 18.173], [0.626, 8.659, 17.167], [8.739, 5.28, 20.718], [9.074, 3.656, 23.792], [2.877, 0.714, 20.258], [2.709, 1.907, 23.517], [10.485, 5.403, 23.314], [8.952, 7.066, 21.618], [2.712, 8.909, 23.518], [5.235, 5.41, 23.329], [1.386, 10.959, 21.438], [10.441, 10.661, 25.265], [7.956, 1.904, 23.513], [1.681, 2.705, 20.121], [4.988, 2.196, 17.649], [2.705, 2.909, 15.074], [3.731, 6.913, 14.661], [9.074, 6.339, 13.33], [7.227, 6.168, 14.09], [10.583, 4.006, 17.203], [6.482, 9.909, 20.397], [0.666, 2.972, 14.866], [4.579, 5.462, 19.457], [6.911, 7.984, 15.056], [4.25, 1.137, 12.047], [5.796, 6.457, 16.206], [5.721, 1.782, 15.651], [7.939, 3.002, 11.528], [1.811, 8.062, 13.464], [3.936, 4.521, 14.817], [6.289, 4.21, 15.078], [6.226, 1.838, 21.187], [1.758, 10.645, 18.46], [1.084, 9.843, 15.026], [4.616, 10.389, 15.332], [8.259, 9.203, 18.676], [2.306, 5.242, 20.526], [8.819, 8.496, 13.96], [7.563, 5.02, 11.579], [1.113, 2.434, 18.123], [10.328, 6.414, 17.854], [1.604, 1.553, 11.68], [7.982, 5.935, 18.837], [8.942, 10.761, 21.578], [2.094, 6.849, 18.514]]}, "run_times": ["melt and quench of 2 cells with the learned potential PET-MAD, 64 runs (174 atoms): 2,218 to 4,965 s each on 4 vCPUs (AMD EPYC, Intel Xeon).", "r²SCAN relaxation, 128 runs (174 atoms): 149 to 1,180 s each on 16 vCPUs (AMD EPYC, Intel Xeon).", "HSE06 single point, 4 runs (174 atoms): 470 to 795 s each on 16 vCPUs (AMD EPYC, Intel Xeon)."]}